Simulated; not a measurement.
{"formula": "Hf2Pd9Bi", "space_group": "P4/mmm", "property": "orbital make-up of the electronic states", "method": {"name": "r²SCAN, with Löwdin's projections of the states", "program": "our DFT code", "known_error": "In our tests on 61 crystals, our DFT code and VASP agreed within 0.05 eV on a centre and 1 point on a share nine times in ten, but another choice of orbitals often changes a share by 10 to 60% of itself, and typically moves a centre by 0.1 eV, or by 0.3 for an early metal's d and 0.7 for a metal's p."}, "notes": ["Our DFT code projects the states on free atoms' orbitals, made orthogonal by Löwdin's method, and our own script averages over energy, so counts and shares are approximate.", "A shell's centre is the mean energy of the middle 80% of its filled states, over all its element's atoms, and its marks are the means around their 10% and 90% points. Its count includes its share of the bonds, so a formally empty shell has one too.", "Energies are from the Fermi level, and states are counted down to −12 eV, or −17 for Hf 5d, Bi 6s and Bi 6p. A shell may have gaps between its marks, so its centre is a mean and needn't be a level. Weight in a distant band can pull a mark far out, and the centre too.", "Densities of states are of both spins, and are converged to about 5%, except beside narrow peaks and in dips. Those at the Fermi level are averaged over about 0.1 eV, so beside a steep edge they take in its tail.", "The rest of the states lies in shells that aren't named, such as most elements' outer s, or in no orbital, as between the atoms. Most metals' empty p shells aren't projected on, so their neighbours' counts and shares take in part of that weight.", "These states are calculated without spin–orbit coupling, which would split Bi 6p and Hf 5d."], "values": {"filled_shells": {"Hf 5d": {"electrons_per_atom": 2.7, "centre_eV": -3.64, "lower_mark_eV": -5.6, "upper_mark_eV": -1.1}, "Pd 4d": {"electrons_per_atom": 9.3, "centre_eV": -3.42, "lower_mark_eV": -5.2, "upper_mark_eV": -1.6}, "Bi 6s": {"electrons_per_atom": 1.7, "centre_eV": -11.53, "lower_mark_eV": -12.8, "upper_mark_eV": -3.1}, "Bi 6p": {"electrons_per_atom": 3.1, "centre_eV": -4.41, "lower_mark_eV": -6.4, "upper_mark_eV": -0.6}}, "states_at_the_fermi_level_per_eV_per_atom": 0.28, "mean_states_per_eV_per_atom_in_ranges_from_the_fermi_level": {"−1.5 to 0 eV": 0.54, "−0.3 to 0 eV": 0.19, "0 to 0.3 eV": 0.45, "0 to 1.5 eV": 0.51}, "shares_at_the_fermi_level_percent": {"Pd 4d": 41, "Bi 6p": 29, "Hf 5d": 14, "Bi 6s": 1, "the rest": 15}, "states_at_the_fermi_level_per_eV_per_atom_of_its_element": {"Hf 5d": 0.24, "Pd 4d": 0.15, "Bi 6s": 0.018, "Bi 6p": 1.01}}, "structure": {"cell": {"a": 4.011, "c": 12.143}, "sites": [["Hf", "2g", 0, 0, 0.3368], ["Pd", "1c", 0.5, 0.5, 0], ["Pd", "2e", 0, 0.5, 0.5], ["Pd", "2h", 0.5, 0.5, 0.3382], ["Pd", "4i", 0, 0.5, 0.1787], ["Bi", "1a", 0, 0, 0]], "relaxed_in": "r²SCAN", "starting_structure": "a calculated one from the Alexandria database"}, "ground_state": {"method": "r²SCAN", "program": "our DFT code", "energy_above_hull_meV_per_atom": 5, "magnetic_order": "none"}, "notes_on_the_results": {"notes": ["Within 1.5 eV of the Fermi level the density of states, per eV and atom and averaged over about 0.1 eV, is highest (1.23) at +1.25 eV. Within 1.5 eV of the Fermi level it is lowest (0.16) at −0.30 eV."]}, "run_times": {"this_property": ["Our DFT code, r²SCAN single point with density of states (12 atoms, 243 k-points, 1,536-point k-mesh for the density of states): 32 s on 16 vCPUs (AMD EPYC)."]}}